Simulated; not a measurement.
{"formula": "TlPbFe2I8", "space_group": "P1", "property": "magnetic ordering temperature, exchange couplings and magnons", "method": {"name": "r²SCAN+U+rVV10 (U = 2.5 eV on Fe) fit to collinear orders' energies, with a classical Monte Carlo", "program": "The DFT code and UppASD 6.0.2", "known_error": "On oxides and fluorides with a U it was mostly too low, and came within a quarter of the measured ordering temperature for 7 of 9 in our first test but only 1 of 11 in a second, where it gave 0.1 to 2 times the measured one, and it was far too high for a ferromagnetic iodide."}, "notes": ["The couplings are from the energies of collinear orders, with the relaxed crystal held. 20 runs were made, in cells of up to 48 atoms. The k-meshes have 6 to 12 points.", "The Curie–Weiss temperature is much rougher than an ordering temperature, and can have the wrong sign where couplings compete.", "With a U the couplings and magnons may still be too strong. Classical spins order too low, which can hide that in the temperature.", "An element's sites are numbered as they come in the structure.", "The values leave out spin–orbit coupling.", "The remaining notes are on the crystal's structure and ground state.", "In our tests on five chlorides and bromides, the gap in r²SCAN with a U was up to 1.5 eV too narrow.", "r²SCAN+U+rVV10 can choose the wrong magnetic order, or give one to a crystal that really has none.", "With a U, an order of the d orbitals can distort a crystal far more than it really does."], "caution": "Some of these results are doubtful; see the notes after them.", "values": {"neel_temperature_K": null}, "structure": {"cell": {"a": 7.142, "b": 7.183, "c": 10.362, "alpha": 86.39, "beta": 85.71, "gamma": 70.7}, "sites": [["Tl", "1a", 0, 0, 0], ["Pb", "1a", 0.1323, 0.8987, 0.5217], ["Fe", "1a", 0.5015, 0.3176, 0.2722], ["Fe", "1a", 0.745, 0.5569, 0.7389], ["I", "1a", 0.3449, 0.695, 0.7743], ["I", "1a", 0.3474, 0.2442, 0.4924], ["I", "1a", 0.3544, 0.6948, 0.2356], ["I", "1a", 0.4613, 0.1609, 0.0677], ["I", "1a", 0.8078, 0.166, 0.7111], ["I", "1a", 0.8094, 0.6978, 0.5031], ["I", "1a", 0.8793, 0.2253, 0.2978], ["I", "1a", 0.8795, 0.5688, 0.9632]], "relaxed_in": "r²SCAN+U+rVV10 (U = 2.5 eV on Fe)", "starting_structure": "a calculated one from the Alexandria database"}, "ground_state": {"method": "r²SCAN+U+rVV10", "program": "dft", "energy_above_hull_meV_per_atom": 88, "magnetic_order": "antiferromagnetic"}, "notes_on_the_results": {"notes": ["The fit is too poor for any of the figures below to be given as a value. Such a misfit comes from couplings of more than two spins, from orbitals that are filled differently in different orders, or from longer couplings than could be fitted.", "They are fitted to E = −Σ J e·e over pairs of unit vectors, so a positive J favours parallel spins. There are 7 couplings, out to 7.2 Å, which take in those of longer bonds. Of the couplings, 6 are too small to tell from none, and taken as none. The fit has no separate term for one bond within that reach, at 7.18 Å, so its coupling is either missing or taken in by others. The fit misses the energies by 1.6 meV per spin, where those energies span 6.9 meV per spin. The spins are Fe2 4.0 and Fe1 5.0 μB, by the orders' net moments.", "The chief couplings in meV, each with the first atom's number of such neighbours and how their spins lie: Fe2–Fe2 −2.96 (2 at 7.18 Å, opposed).", "All of one atom's couplings add up to: Fe2 +5.92, Fe1 0.00 meV. In such a sum each counts as positive where it favours this order. In the model, parallel spins lie 3.0 meV per spin above this order, with the structure held.", "In the model this order is stable against every small turn, so no spiral, canting or other order lies lower.", "In a classical Monte Carlo (UppASD) it orders at 0.60 K, against 23 K in mean field. Its couplings of over a twentieth of the strongest join the spins only into chains. The Monte Carlo's figure then rests on what little holds the order together, and on the shape of the sample that was simulated, so it isn't given as a value. Whether and where the real crystal orders would also depend on quantum fluctuations and on the anisotropy, which is left out. The Curie–Weiss temperature is −8.9 K for these classical spins.", "Magnons, by UppASD's linear spin-wave theory without anisotropy: their band is 3.0 meV wide, and a softer mode lies below the long waves, so no speed is given for them.", "With the same couplings, quantum spins that all had one S would have mean-field and Curie–Weiss temperatures (S + 1)/S times as large as these classical ones. But the model's moments differ in size, and if the real spins do too, no such factor holds.", "The remaining notes are on the crystal's structure and ground state.", "The crystal's relaxation began in space group C2/m with 12 atoms in the primitive cell, and didn't keep that symmetry."]}, "run_times": {"this_property": ["r²SCAN+U+rVV10 single point, 20 runs (spin-polarised): from 27 s (24 atoms, 12 k-points) to 11 min (48 atoms, 8 k-points) on 16 vCPUs, summing to 51 min.", "UppASD, classical Heisenberg Monte Carlo temperature scan with the model's ground state and spin waves (4 spins and 2 couplings per cell, supercells of some thousands of spins): 25 s on 16 vCPUs (AMD EPYC).", "Together these used 14 vCPU-hours."]}}